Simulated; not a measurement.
{"formula": "AgZnPS4", "space_group": "I-4", "property": "Seebeck coefficient against doping and temperature", "of": {"carriers": "electrons"}, "method": {"name": "Boltzmann equation at a constant relaxation time, on HSE06's bands with spin–orbit coupling, as our own script fitted them to its levels and r²SCAN's", "program": "The DFT code and BoltzTraP2 26.3.1", "known_error": "In our only tests with gaps over 1 eV in r²SCAN, on three oxides and TiCoSb, whose gaps reach 2.2 eV, it fell short of all 14 measured coefficients, typically by a third."}, "notes": ["BoltzTraP2 interpolated the bands from 247 k-points that symmetry leaves distinct, and misses further points near the edges by about 1 meV.", "Each mass is that of one parabolic band with as many electrons and the same conductivity or Seebeck coefficient.", "The values without an axis are for grains of all orientations side by side.", "While one sign of carrier conducts, the coefficient depends on how the relaxation time changes with energy, and not on its length. The second set of values has scattering in proportion to the density of states, which in doped crystals missed measurements by more, nearly always falling short, and sometimes had the wrong sign.", "Doping only moves the Fermi level in the static crystal's bands, which is crude at 10²¹ per cm³. Phonon drag and polarons are left out, and whether the crystal can be so doped or so heated isn't calculated.", "The remaining notes are on the crystal's structure and ground state.", "r²SCAN puts Cu's and Ag's filled d levels too high, so such a compound's gap is typically 0.6 to 1.1 eV too narrow, and can close."], "caution": "Some of these results are doubtful; see the notes after them.", "structure": {"cell": {"a": 5.797, "c": 9.269}, "sites": [["Ag", "2a", 0, 0, 0], ["Zn", "2b", 0, 0, 0.5], ["P", "2c", 0, 0.5, 0.25], ["S", "8g", 0.2026, 0.2693, 0.3611]], "relaxed_in": "r²SCAN", "starting_structure": "a calculated one from the Open Quantum Materials Database"}, "values": {"net_doping_per_cm3": [1e+18, 1e+19, 1e+20, 1e+21], "seebeck_coefficient_microvolt_per_K": {"300 K": [-621, -429, -265, -123], "600 K": [-756, -557, -362, -174], "900 K": [-791, -593, -395, -197]}, "seebeck_coefficient_with_scattering_by_density_of_states_microvolt_per_K": {"300 K": [-408, -214, -45, -41], "600 K": [-583, -386, -197, -83], "900 K": [-676, -478, -285, -130]}, "seebeck_coefficient_by_axis_microvolt_per_K": {"a": {"300 K": [-610, -418, -256, -122], "600 K": [-754, -556, -361, -177], "900 K": [-794, -596, -398, -202]}, "c": {"300 K": [-650, -457, -287, -125], "600 K": [-758, -560, -363, -169], "900 K": [-785, -586, -388, -187]}}, "conductivity_over_relaxation_time_1e18_per_ohm_m_s": {"300 K": [0.024, 0.23, 2.0, 16], "600 K": [0.015, 0.15, 1.5, 14], "900 K": [0.013, 0.13, 1.3, 12]}, "conductivity_over_relaxation_time_by_axis_1e18_per_ohm_m_s": {"a": {"300 K": [0.026, 0.25, 2.1, 16], "600 K": [0.016, 0.16, 1.6, 14], "900 K": [0.013, 0.13, 1.3, 12]}, "c": {"300 K": [0.019, 0.19, 1.7, 15], "600 K": [0.014, 0.14, 1.4, 13], "900 K": [0.012, 0.12, 1.2, 11]}}, "fermi_level_above_the_conduction_band_bottom_eV": {"300 K": [-0.09, -0.03, 0.03, 0.11], "600 K": [-0.29, -0.17, -0.05, 0.08], "900 K": [-0.51, -0.33, -0.15, 0.04]}, "conductivity_mass_in_electron_masses": {"300 K": [1.2, 1.2, 1.4, 1.8], "600 K": [1.8, 1.8, 1.9, 2.1], "900 K": [2.2, 2.2, 2.2, 2.4]}, "seebeck_mass_in_electron_masses": {"300 K": [2.7, 2.8, 3.6, 4.7], "600 K": [3.8, 3.8, 3.9, 3.8], "900 K": [3.3, 3.3, 3.3, 3.1]}, "highest_power_factor_over_relaxation_time_1e10_W_per_m_K2_s": {"300 K": 24, "600 K": 41, "900 K": 46}, "doping_at_that_power_factor_per_cm3": {"300 K": 7e+20, "600 K": 1e+21, "900 K": 1e+21}, "seebeck_coefficient_at_that_power_factor_microvolt_per_K": {"300 K": -142, "600 K": -177, "900 K": -197}, "gap_of_these_bands_eV": 3.56}, "ground_state": {"method": "r²SCAN", "program": "dft", "energy_above_hull_meV_per_atom": 0, "magnetic_order": "none"}, "notes_on_the_results": {"notes": ["The bands are r²SCAN's, corrected by a fit to HSE06's own levels at 56 k-points. Near the edges the fit misses a point that is left out of it by about 3 meV, on average.", "The bands have a gap of 3.56 eV, against a gap of 2.79 eV in r²SCAN with spin–orbit coupling.", "Within 0.3 eV of their bottom, the conduction bands have minima at Γ (one valley), at the zone-boundary point k = (0.5, 0.5, 0.5) (2 valleys, 0.05 eV higher) and at a point near k = (0.11, 0.2, 1) (4 valleys, 0.07 eV higher). Here k is in the reciprocal axes of the conventional cell. Valleys with a barrier of under 15 meV between them count as one.", "The highest power factor is sought among the dopings of 10¹⁷ to 10²¹ per cm³ that give the coefficient the carriers' own sign, and leave the Fermi level within 0.5 eV of the gap. At 900 K it is still rising at one of those limits."]}, "run_times": {"this_property": ["r²SCAN+SOC single point with band energies, 4 runs (7 atoms, 4×4×4 k-mesh): from 9 s (bands at 28 k-points) to 21 s (bands at 115 k-points) on 16 vCPUs (AMD EPYC), summing to 61 s.", "r²SCAN+SOC single point with band energies, 2 runs (7 atoms, 4×4×4 k-mesh): 16 s (bands at 8 k-points) and 29 s (bands at 12 k-points) on 4 vCPUs (Intel Xeon).", "Gaussian-process model of a hybrid's correction to the bands, 3 runs: 1 to 2 s each on 4 vCPUs (Intel Xeon), summing to 5 s.", "HSE06+SOC single point with band energies, 2 runs (7 atoms, 32 k-points, light settings): 36 s (bands at 20 k-points) and 63 s (bands at 28 k-points) on 16 vCPUs (AMD EPYC).", "BoltzTraP2, band interpolation and Boltzmann transport (7 atoms, 12 bands, 247 irreducible k-points): 6 s on 4 vCPUs (AMD EPYC).", "BoltzTraP2, band interpolation and search for valleys (7 atoms, 12 bands, 247 irreducible k-points): 3 s on 4 vCPUs (AMD EPYC).", "Together these used 47 vCPU-minutes."]}}